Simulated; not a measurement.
{"layers_of": "Al(CH3)", "formula": "AlCH3", "series": "Only the coverage changes.", "face": "Ir(211)", "about": "Part of a network of reactions for the thermal atomic layer deposition of Ir on itself. The slab was cut from the crystal at rev-vdW-DF2's lattice (a = 3.859 Å), and is 8.5 Å thick, with its lowest 50% of atoms held. It has (111) terraces three atoms wide, between (100) steps. In rev-vdW-DF2's tests of this slab with Cl, CO and an adatom, a finer k-mesh than the energies' moved an energy of adsorption by up to 0.008 eV (0.4%), a wider cell (where the site was the same) by 0.009 eV (0.5%), and more held layers by 0.02 eV (1.2%), where the percentages are of those energies' mean size.", "method": "Plane-wave PAW DFT in our DFT code. rev-vdW-DF2 made the structures and vibrations, from starts that learned potentials proposed, and r²SCAN+rVV10, optB88-vdW and RPBE are single points on those structures. optB88-vdW is close kin to rev-vdW-DF2, so their agreement shows little. RPBE has no dispersion, so it binds large fragments too weakly, to the slab and to each other. A star marks what is adsorbed. Energies are electronic, with no zero-point energy unless they say so. PET-MAD ran with D3 dispersion. The slab is Ir72, with its lowest 36 atoms held, in a cell of 1.09 nm² by 27.5 Å, with a dipole correction. Its k-mesh is 2×2 shifted for structures and 3×3 shifted for energies, which are extrapolated from a Gaussian smearing of 0.2 eV. Each energy had a search for lower electronic states. rev-vdW-DF2's also tested for a magnet, and the other methods have spin only where it found one. Each layer is the lowest that was found with every copy whole and touching the slab, and with no atom of the slab over about 1.8 Å from its site. It has to repeat with the cell, so an order that doesn't fit is missed. Copies may not come within bonding distance, of about 1.25 single bonds, except by metal, Si or B atoms, or as bare P. Nothing here tests a layer against breaking up, or against a compound of the film.", "known_errors": ["Against 9 binding energies of H, O and small molecules on Ru, Rh and Ir, derived from measurements, the mean absolute error was 0.33 eV (29% of the mean size) in rev-vdW-DF2, 0.49 (43%) in r²SCAN+rVV10, 0.33 (29%) in optB88-vdW and 0.29 (25%) in RPBE. In rev-vdW-DF2, all of them were too strong. RPBE's error is mostly that of NH₃ and two alkanes, which it binds too weakly or not at all. In rev-vdW-DF2, 7 differences between them of over 0.2 eV (0.61 on average) were 25% off, and 100% had the right sign. So rev-vdW-DF2 missed our pass mark (0.2 eV and 25%, with differences under 50% off and 85% right in sign). Trends between faces are barely tested. No measured case had a halogen, a precursor or a large ligand, or was on Mo or a compound.", "Against the 7 densest layers seen in vacuum on Ru and Rh, the mean absolute error was 0.10 of a layer (17% of the mean size) in rev-vdW-DF2, 0.14 (23%) in r²SCAN+rVV10, 0.10 (17%) in optB88-vdW and 0.08 (14%) in RPBE. Ours end where one more molecule binds by under 30 kT, partly at assumed temperatures, and Cl's and Br's were 56% and 31% too dense in rev-vdW-DF2, though slow sticking may limit the measured ones. Against 2 measured falls of binding with coverage on Ru, the mean absolute error was 0.18 eV (41% of the mean size) in rev-vdW-DF2, 0.15 (34%) in r²SCAN+rVV10, 0.18 (40%) in optB88-vdW and 0.07 (16%) in RPBE. So rev-vdW-DF2 met our pass mark (20% in the layers, and 0.2 eV and 50% in the falls). No measured case was of a large ligand, or on Mo or a compound.", "For 42 random fragments and faces, a search twice as long from another seed differed by 0.010 eV a copy on average over 216 counts (4% of their mean change with coverage), and 0.24 at worst, where no atom of the slab had moved by over 0.8 Å. Where one had, it was 0.037 eV a copy on average over 69 counts (11% of their mean change with coverage), and 0.23 at worst.", "In 54 random cases with no spin in the narrower cells, VASP's r²SCAN+rVV10 gave the changes in a copy's mean energy with coverage within 0.011 eV of this program's on average (2.4% of their mean size), and 0.05 eV at worst."], "search": "At each count the learned potential PET-MAD began 64 to 96 relaxations, of ordered and random arrangements and of changes to the lowest. Another learned potential also ranked the lowest, with short anneals. DFT relaxed up to 7 of each count, and a lower one may exist.", "reaction": "Al(solid) + CH4(g) → Al(CH3)* + 0.5 H2(g)", "how_to_read": "A further copy's energy is the mean for those added since the row before. Structures have z from the clean slab's highest atom, and leave out H. Distances between copies leave out H. Only the last listed copy vibrates, with everything else still, and it needn't be a typical one.", "clean_face_in_rev-vdW-DF2": {"sides_Å": [[10.57, 0.0], [-2.11, 10.35]], "repeats_of_its_smallest_cell": 6, "work_function_eV": 5.53, "highest_atoms_Å": "Ir 5.99 0.87 -2.24; Ir 5.99 9.50 -2.24; Ir 3.88 2.59 -2.25; Ir 8.11 7.77 -2.24; Ir -0.35 6.05 -2.25; Ir 1.77 4.32 -2.24; Ir 0.00 8.63 -1.35; Ir 2.11 6.90 -1.35; Ir 0.00 0.00 -1.35; Ir 4.23 5.18 -1.35; Ir 6.34 3.45 -1.35; Ir 8.45 1.72 -1.35; Ir 2.45 9.48 -0.72; Ir 4.57 7.75 -0.72; Ir 2.45 0.85 -0.72; Ir 6.68 6.03 -0.72; Ir 8.79 4.30 -0.72; Ir 0.34 2.57 -0.72; Ir 4.87 1.65 0.00; Ir 6.98 -0.08 0.00; Ir 2.76 3.38 0.00; Ir 6.98 8.55 0.00; Ir -1.47 6.83 0.00; Ir 0.64 5.10 0.00"}, "layers": [{"copies": 1, "per_nm²": 0.9, "each_further_copy_eV": {"rev-vdW-DF2": -2.3, "r²SCAN+rVV10": -2.53, "optB88-vdW": -2.35, "RPBE": -1.8, "range": "0.73 eV, 33% of their mean size (0.23 eV without RPBE)", "signs": "agree"}, "in_rev-vdW-DF2": {"copies_by_their_bonds": {"Al to 5 Ir": 1}, "bonds_to_the_slab_Å": {"Al–Ir": "2.61 to 2.94"}, "mean_bader_charge_e": 1.38, "work_function_eV": 5.41, "largest_move_of_a_slab_atom_Å": 0.03, "the_last_copy's_wavenumbers_cm-1": "69 78 89 174 178 231 622 635 639 1145 1389 1390 2938 3022 3023", "structure_Å": "Al 0.90 7.57 0.87; C 1.41 8.20 2.65"}}, {"copies": 3, "per_nm²": 2.7, "each_further_copy_eV": {"rev-vdW-DF2": -2.32, "r²SCAN+rVV10": -2.55, "optB88-vdW": -2.38, "RPBE": -1.8, "range": "0.75 eV, 33% of their mean size (0.23 eV without RPBE)", "signs": "agree"}, "mean_of_all_copies_eV": {"rev-vdW-DF2": -2.31, "r²SCAN+rVV10": -2.55, "optB88-vdW": -2.37, "RPBE": -1.8}, "in_rev-vdW-DF2": {"copies_by_their_bonds": {"Al to 5 Ir": 3}, "bonds_to_the_slab_Å": {"Al–Ir": "2.62 to 2.89"}, "to_the_nearest_other_copy_Å": "5.45 to 5.46", "mean_bader_charge_e": 1.38, "work_function_eV": 5.24, "largest_move_of_a_slab_atom_Å": 0.04, "the_last_copy's_wavenumbers_cm-1": "68 82 96 174 181 229 620 637 638 1144 1388 1389 2932 3019 3020", "structure_Å": "Al -1.21 9.31 0.86; C -0.70 9.93 2.66; Al 3.02 5.86 0.86; C 3.53 6.48 2.66; Al 7.25 2.40 0.86; C 7.75 3.03 2.66"}}, {"copies": 4, "per_nm²": 3.7, "each_further_copy_eV": {"rev-vdW-DF2": -2.0, "r²SCAN+rVV10": -2.24, "optB88-vdW": -2.04, "RPBE": -1.31, "range": "0.93 eV, 49% of their mean size (0.24 eV without RPBE)", "signs": "agree"}, "mean_of_all_copies_eV": {"rev-vdW-DF2": -2.23, "r²SCAN+rVV10": -2.47, "optB88-vdW": -2.28, "RPBE": -1.68}, "in_rev-vdW-DF2": {"copies_by_their_bonds": {"Al to 5 Ir": 4}, "bonds_to_the_slab_Å": {"Al–Ir": "2.55 to 2.94"}, "to_the_nearest_other_copy_Å": "3.08", "contacts_of_bonding_length_between_copies": {"Al–Al": 2}, "mean_bader_charge_e": 1.37, "work_function_eV": 5.18, "largest_move_of_a_slab_atom_Å": 0.07, "the_last_copy's_wavenumbers_cm-1": "94 108 137 177 183 246 614 635 643 1146 1383 1390 2933 3011 3029", "structure_Å": "Al 7.10 2.50 0.88; C 7.49 3.30 2.64; Al 9.49 0.56 0.88; C 10.20 1.09 2.64; Al 0.76 7.68 0.88; C 1.15 8.47 2.64; Al 3.15 5.73 0.88; C 3.86 6.26 2.64"}}, {"copies": 6, "per_nm²": 5.5, "each_further_copy_eV": {"rev-vdW-DF2": -1.42, "r²SCAN+rVV10": -1.56, "optB88-vdW": -1.55, "RPBE": -0.88, "range": "0.68 eV, 50% of their mean size (0.14 eV without RPBE)", "signs": "agree"}, "mean_of_all_copies_eV": {"rev-vdW-DF2": -1.96, "r²SCAN+rVV10": -2.17, "optB88-vdW": -2.04, "RPBE": -1.41}, "in_rev-vdW-DF2": {"copies_by_their_bonds": {"Al to 5 Ir": 4, "Al to 3 Ir": 1, "Al to 2 Ir": 1}, "bonds_to_the_slab_Å": {"Al–Ir": "2.42 to 2.94"}, "to_the_nearest_other_copy_Å": "3.08 to 3.20", "contacts_of_bonding_length_between_copies": {"Al–Al": 2}, "mean_bader_charge_e": 1.34, "work_function_eV": 4.8, "largest_move_of_a_slab_atom_Å": 0.17, "the_last_copy_is_bonded": "Al to 2 Ir", "the_last_copy's_wavenumbers_cm-1": "54 89 119 146 218 274 627 645 653 1164 1388 1394 2938 3015 3029", "structure_Å": "Al 0.82 7.71 0.86; C 1.27 8.50 2.62; Al 7.14 2.58 0.87; C 6.98 2.93 2.82; Al 3.18 5.73 0.89; C 3.95 6.25 2.63; Al 9.48 0.58 0.86; C 10.25 1.13 2.60; Al 9.51 5.03 1.77; C 9.60 4.84 3.72; Al 8.05 7.86 2.09; C 7.90 8.00 4.03"}}, {"copies": 7, "per_nm²": 6.4, "each_further_copy_eV": {"rev-vdW-DF2": -1.44, "r²SCAN+rVV10": -1.61, "optB88-vdW": -1.56, "RPBE": -0.8, "range": "0.81 eV, 60% of their mean size (0.17 eV without RPBE)", "signs": "agree"}, "mean_of_all_copies_eV": {"rev-vdW-DF2": -1.89, "r²SCAN+rVV10": -2.09, "optB88-vdW": -1.97, "RPBE": -1.32}, "in_rev-vdW-DF2": {"copies_by_their_bonds": {"Al to 5 Ir": 4, "Al to 3 Ir": 2, "Al to 2 Ir": 1}, "bonds_to_the_slab_Å": {"Al–Ir": "2.42 to 2.86"}, "to_the_nearest_other_copy_Å": "3.09 to 3.21", "contacts_of_bonding_length_between_copies": {"Al–Al": 2}, "mean_bader_charge_e": 1.34, "work_function_eV": 4.75, "largest_move_of_a_slab_atom_Å": 0.18, "the_last_copy_is_bonded": "Al to 2 Ir", "the_last_copy's_wavenumbers_cm-1": "93 132 158 167 237 273 625 647 651 1167 1390 1397 2943 3019 3036", "structure_Å": "Al 0.84 7.71 0.84; C 1.24 8.55 2.59; Al 5.13 8.60 1.76; C 4.93 8.67 3.71; Al 7.12 2.60 0.89; C 6.94 3.01 2.82; Al 3.24 5.77 0.89; C 3.68 5.67 2.82; Al 9.50 0.64 0.84; C 10.25 1.20 2.58; Al 9.51 5.02 1.76; C 9.62 4.84 3.71; Al 8.26 7.95 2.10; C 8.41 8.14 4.05"}}, {"copies": 9, "per_nm²": 8.2, "each_further_copy_eV": {"rev-vdW-DF2": -1.24, "r²SCAN+rVV10": -1.38, "optB88-vdW": -1.41, "RPBE": -0.52, "range": "0.89 eV, 78% of their mean size (0.17 eV without RPBE)", "signs": "agree"}, "mean_of_all_copies_eV": {"rev-vdW-DF2": -1.75, "r²SCAN+rVV10": -1.93, "optB88-vdW": -1.85, "RPBE": -1.14}, "in_rev-vdW-DF2": {"copies_by_their_bonds": {"Al to 5 Ir": 3, "Al to 2 Ir": 3, "Al to 3 Ir": 3}, "bonds_to_the_slab_Å": {"Al–Ir": "2.41 to 2.82"}, "to_the_nearest_other_copy_Å": "3.19 to 3.48", "mean_bader_charge_e": 1.32, "work_function_eV": 4.4, "largest_move_of_a_slab_atom_Å": 0.14, "the_last_copy_is_bonded": "Al to 5 Ir", "the_last_copy's_wavenumbers_cm-1": "117 165 183 210 220 251 608 613 624 1148 1384 1397 2936 3005 3023", "structure_Å": "Al 7.30 2.45 0.82; C 7.90 3.00 2.62; Al -0.20 6.21 2.10; C -0.03 6.35 4.05; Al 6.20 9.75 2.09; C 6.39 9.96 4.03; Al 4.17 2.97 2.05; C 4.46 3.40 3.95; Al -1.15 9.34 0.82; C -0.49 9.80 2.63; Al 3.05 10.25 1.73; C 2.85 10.09 3.69; Al 0.94 3.24 1.70; C 0.65 2.72 3.58; Al 7.25 6.75 1.70; C 6.94 6.44 3.63; Al 3.03 5.92 0.82; C 3.38 6.67 2.62"}}, {"copies": 10, "per_nm²": 9.1, "each_further_copy_eV": {"rev-vdW-DF2": -0.72, "r²SCAN+rVV10": -1.01, "optB88-vdW": -0.68, "RPBE": 0.34, "range": "1.35 eV, 196% of their mean size (0.33 eV without RPBE)", "signs": "differ, but only by RPBE's"}, "mean_of_all_copies_eV": {"rev-vdW-DF2": -1.64, "r²SCAN+rVV10": -1.84, "optB88-vdW": -1.73, "RPBE": -1.0}, "in_rev-vdW-DF2": {"copies_by_their_bonds": {"Al to 5 Ir": 4, "Al to 3 Ir": 3, "Al to 2 Ir": 3}, "bonds_to_the_slab_Å": {"Al–Ir": "2.42 to 2.81"}, "to_the_nearest_other_copy_Å": "2.64 to 3.41", "contacts_of_bonding_length_between_copies": {"Al–Al": 8}, "mean_bader_charge_e": 1.33, "work_function_eV": 4.39, "largest_move_of_a_slab_atom_Å": 0.19, "the_last_copy_is_bonded": "Al to 5 Ir", "the_last_copy's_wavenumbers_cm-1": "174 220 242 255 277 344 548 562 633 1199 1382 1422 2957 3041 3088", "structure_Å": "Al 7.44 2.32 0.79; C 8.13 2.77 2.58; Al 7.34 6.84 1.76; C 7.27 6.77 3.74; Al 0.86 3.39 1.73; C 0.52 3.33 3.68; Al 3.12 10.13 1.72; C 3.10 9.81 3.68; Al -0.08 6.39 2.06; C 0.21 6.76 3.97; Al 6.23 9.79 2.07; C 6.46 10.08 4.01; Al -1.16 9.37 0.80; C -0.71 9.98 2.64; Al 2.92 6.03 0.80; C 3.27 6.70 2.62; Al 3.73 2.40 2.20; C 3.47 2.19 4.15; Al 5.27 4.29 0.83; C 5.47 4.29 2.84"}}, {"copies": 12, "per_nm²": 11.0, "each_further_copy_eV": {"rev-vdW-DF2": 0.27, "r²SCAN+rVV10": -0.04, "optB88-vdW": 0.38, "RPBE": 1.36, "range": "1.40 eV, 273% of their mean size (0.42 eV without RPBE)", "signs": "differ"}, "mean_of_all_copies_eV": {"rev-vdW-DF2": -1.32, "r²SCAN+rVV10": -1.54, "optB88-vdW": -1.38, "RPBE": -0.6}, "in_rev-vdW-DF2": {"copies_by_their_bonds": {"Al to 5 Ir": 6, "Al to 3 Ir": 3, "Al to 2 Ir": 3}, "bonds_to_the_slab_Å": {"Al–Ir": "2.46 to 2.85"}, "to_the_nearest_other_copy_Å": "2.16 to 3.01", "contacts_of_bonding_length_between_copies": {"Al–Al": 15, "Al–C": 3}, "mean_bader_charge_e": 1.34, "work_function_eV": 4.26, "largest_move_of_a_slab_atom_Å": 0.2, "the_last_copy_is_bonded": "Al to 5 Ir", "the_last_copy's_wavenumbers_cm-1": "240 273 287 294 389 446 447 511 623 1201 1391 1396 2979 3044 3056", "structure_Å": "Al 7.31 6.80 1.76; C 7.10 6.54 3.73; Al 6.01 9.51 2.30; C 5.72 9.17 4.24; Al 3.89 2.61 2.30; C 3.61 2.26 4.24; Al -0.34 6.06 2.29; C -0.62 5.71 4.24; Al 0.97 3.35 1.76; C 0.76 3.09 3.73; Al -1.19 9.33 0.76; C -0.46 10.22 2.37; Al 7.26 2.42 0.76; C 8.00 3.33 2.37; Al 9.48 0.82 0.78; C 9.43 0.77 2.90; Al 3.04 5.88 0.76; C 3.77 6.78 2.37; Al 3.09 10.25 1.76; C 2.88 9.99 3.73; Al 5.25 4.28 0.78; C 5.20 4.22 2.90; Al 1.03 7.73 0.78; C 0.98 7.66 2.90"}}, {"copies": 13, "per_nm²": 11.9, "each_further_copy_eV": {"rev-vdW-DF2": 1.71, "r²SCAN+rVV10": 1.8, "optB88-vdW": 1.63, "RPBE": 2.58, "range": "0.95 eV, 49% of their mean size (0.17 eV without RPBE)", "signs": "agree"}, "mean_of_all_copies_eV": {"rev-vdW-DF2": -1.09, "r²SCAN+rVV10": -1.28, "optB88-vdW": -1.15, "RPBE": -0.36}, "in_rev-vdW-DF2": {"copies_by_their_bonds": {"Al to 5 Ir": 6, "Al to 2 Ir": 3, "Al to 3 Ir": 3, "Al to 1 Ir": 1}, "bonds_to_the_slab_Å": {"Al–Ir": "2.45 to 2.81"}, "to_the_nearest_other_copy_Å": "2.00 to 2.97", "contacts_of_bonding_length_between_copies": {"Al–Al": 19, "Al–C": 3}, "mean_bader_charge_e": 1.32, "work_function_eV": 4.2, "largest_move_of_a_slab_atom_Å": 0.46, "the_last_copy_is_bonded": "Al to 3 Ir", "the_last_copy's_wavenumbers_cm-1": "210 247 263 297 310 417 594 617 672 1184 1408 1418 2987 3053 3097", "structure_Å": "Al 5.24 4.18 0.74; C 5.37 3.89 3.08; Al 9.43 0.77 0.78; C 9.29 0.67 2.98; Al 7.28 2.42 0.66; C 8.13 3.26 2.23; Al 1.07 7.78 0.68; C 1.88 8.66 2.32; Al 6.04 9.40 2.31; C 5.72 8.79 4.19; Al 3.45 4.41 2.82; C 3.03 4.69 4.76; Al 3.14 6.01 0.69; C 3.88 6.55 2.57; Al -1.16 9.38 0.84; C -1.06 9.33 2.85; Al 7.28 6.73 1.76; C 7.35 6.23 3.71; Al 0.75 3.41 1.83; C 0.26 3.33 3.79; Al -0.43 6.05 2.25; C -0.10 6.44 4.17; Al 5.61 0.43 2.16; C 5.78 0.69 4.13; Al 2.96 1.47 1.74; C 2.80 1.32 3.73"}}, {"copies": 14, "per_nm²": 12.8, "each_further_copy_eV": {"rev-vdW-DF2": 2.11, "r²SCAN+rVV10": 2.01, "optB88-vdW": 2.16, "RPBE": 3.09, "range": "1.08 eV, 46% of their mean size (0.15 eV without RPBE)", "signs": "agree"}, "mean_of_all_copies_eV": {"rev-vdW-DF2": -0.86, "r²SCAN+rVV10": -1.05, "optB88-vdW": -0.91, "RPBE": -0.11}, "in_rev-vdW-DF2": {"copies_by_their_bonds": {"Al to 5 Ir": 6, "Al to 3 Ir": 4, "Al to 1 Ir": 2, "Al to 2 Ir": 2}, "bonds_to_the_slab_Å": {"Al–Ir": "2.43 to 2.65"}, "to_the_nearest_other_copy_Å": "2.01 to 2.93", "contacts_of_bonding_length_between_copies": {"Al–Al": 22, "Al–C": 4}, "mean_bader_charge_e": 1.31, "work_function_eV": 4.0, "largest_move_of_a_slab_atom_Å": 0.41, "the_last_copy_is_bonded": "Al to 1 Ir", "the_last_copy's_wavenumbers_cm-1": "209 239 274 292 307 351 580 675 725 1199 1418 1423 2922 2996 3044", "structure_Å": "Al 7.46 6.63 1.82; C 7.63 6.36 3.84; Al 1.07 7.78 0.60; C 1.77 8.64 2.28; Al 5.22 4.21 0.61; C 5.58 4.93 2.52; Al 3.62 4.07 2.72; C 3.76 3.81 4.71; Al 3.03 1.37 1.76; C 2.84 1.03 3.73; Al 7.37 2.55 0.77; C 7.55 2.77 2.82; Al 9.42 0.78 0.61; C 10.06 1.28 2.52; Al -1.13 9.39 0.76; C -1.09 9.20 2.91; Al -0.32 6.08 2.27; C 0.02 6.50 4.23; Al 0.78 3.46 1.82; C 0.47 3.57 3.84; Al 5.87 0.71 2.24; C 5.83 0.67 4.22; Al 4.96 8.42 1.76; C 4.67 8.17 3.73; Al 3.09 5.95 0.76; C 2.89 5.94 2.91; Al 7.50 9.53 2.72; C 7.21 9.62 4.71"}}], "denser_layers": "The search stopped once further copies bound over 3.5 eV more weakly than a lone one on PET-MAD. Beyond 12 in the cell further copies bind over 3.5 eV more weakly than a lone one in rev-vdW-DF2, so those rows are forced packings. A real layer may saturate well before that.", "whether_the_methods_agree_on_further_copies": {"margin_eV": 0.05, "on_each_member's_sign": {"agree": 8, "disagree": 1, "too_close_to_tell": 1}, "on_each_pair's_order": {"agree": 43, "disagree": 0, "too_close_to_tell": 2}}, "run_times": ["a search for a fragment's layers with the learned potential PET-MAD (142 atoms): 7,504 s on 16 vCPUs (AMD EPYC).", "anneals by molecular dynamics, and relaxations with a learned potential, and not DFT, 10 runs (77 to 142 atoms): 106 to 148 s each on one shared H100.", "relaxations with a learned potential, and not DFT, 10 runs (77 to 142 atoms): 1 to 2 s each on one shared H100.", "rev-vdW-DF2 relaxation of a slab in our DFT code, 40 runs (72 to 142 atoms): 37 to 397 s each on 16 vCPUs (AMD EPYC, Intel Xeon).", "rev-vdW-DF2 single point on a slab in our DFT code, with a search for lower electronic states, 12 runs (72 to 142 atoms): 43 to 606 s each on 16 vCPUs (AMD EPYC).", "r²SCAN+rVV10 single point on a slab in our DFT code, with a search for lower electronic states, 11 runs (72 to 142 atoms): 187 to 527 s each on 16 vCPUs (AMD EPYC, Intel Xeon).", "optB88-vdW single point on a slab in our DFT code, with a search for lower electronic states, 11 runs (72 to 142 atoms): 57 to 138 s each on 16 vCPUs (AMD EPYC, Intel Xeon).", "RPBE single point on a slab in our DFT code, with a search for lower electronic states, 11 runs (72 to 142 atoms): 38 to 99 s each on 16 vCPUs (AMD EPYC).", "rev-vdW-DF2 force constants of an adsorbate by finite differences in our DFT code, 10 runs (77 to 142 atoms): 519 to 1,936 s each on 16 vCPUs (AMD EPYC)."]}